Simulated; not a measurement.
{"fragment": "Al(CH3)2Cl", "formula": "AlC2H6Cl", "face": "D0₂₃-ZrAl₃(110)", "about": "Part of a network of reactions for the thermal atomic layer deposition of ZrAl3 on itself. The slab was cut from the crystal at rev-vdW-DF2's lattice (a = 4.007, c = 17.296 Å), and is 8.6 Å thick, with its lowest 57% of atoms held and Al outermost. In rev-vdW-DF2 it had the lowest surface energy of 26 endings of 5 low-index faces that aren't polar, each in its smallest cell, at chemical potentials midway between those of the film's equilibria with its two neighbouring solids. In rev-vdW-DF2's tests of this slab with Cl, CO and an adatom, a finer k-mesh than the energies' moved an energy of adsorption by up to 0.03 eV (1.9%), a wider cell (where the site was the same) by 0.01 eV (0.7%), and more held layers by 0.05 eV (3.6%), where the percentages are of those energies' mean size. The film is taken to be this form of the crystal, though it may grow in another, or be amorphous.", "method": "Plane-wave PAW DFT. rev-vdW-DF2 made the structures and vibrations, from starts that learned potentials proposed, and r²SCAN+rVV10, optB88-vdW and RPBE are single points on those structures. optB88-vdW is close kin to rev-vdW-DF2, so their agreement shows little, and RPBE has no dispersion, so it binds large fragments too weakly. A star marks what is adsorbed. Each fragment is alone in its cell on a clean face, where a film that grows is crowded and rough. Energies are electronic, with no zero-point energy unless they say so. The slab is Al66Zr18, with its lowest 48 atoms held, in a cell of 1.47 nm² by 27.5 Å, with a dipole correction. Its k-mesh is 2×2 shifted for structures and 3×3 shifted for energies, which are extrapolated from a Gaussian smearing of 0.2 eV. Each energy had a search for lower electronic states. rev-vdW-DF2's also tested for a magnet, and the other methods have spin only where it found one. Free molecules and solids were relaxed in rev-vdW-DF2 too, in cells and meshes of their own, and each method has one cutoff for them and the slab. Atoms count as bonded within 1.22 times the sum of their covalent radii plus 0.1 Å, and hollows of different stacking aren't told apart. Wavenumbers are with the slab held still, so by the reduced mass the stretch of a bond to one of its atoms is too low, by up to about half where that atom is much the lighter.", "search": "The learned potential PET-MAD relaxed 112 starts, which were made by bringing the free molecule down onto the face, and as that could put its centre on the slab, 48 more that were docked. It then tried 64 changes to the lowest. Another learned potential relaxed 144 more starts. DFT relaxed 5 of the proposed structures.", "known_errors": ["Against 9 binding energies of H, O and small molecules on Ru, Rh and Ir, derived from measurements, the mean absolute error was 0.33 eV (29% of the mean size) in rev-vdW-DF2, 0.49 (43%) in r²SCAN+rVV10, 0.33 (29%) in optB88-vdW and 0.29 (25%) in RPBE. In rev-vdW-DF2, all of them were too strong. RPBE's error is mostly that of NH₃ and two alkanes, which it binds too weakly or not at all. In rev-vdW-DF2, 7 differences between them of over 0.2 eV (0.61 on average) were 25% off, and 100% had the right sign. So rev-vdW-DF2 missed our pass mark (0.2 eV and 25%, with differences under 50% off and 85% right in sign). Trends between faces are barely tested. No measured case had a halogen, a precursor or a large ligand, or was on Mo or a compound.", "In all 26 whole reactions that were checked against tabulated enthalpies (of metal halides, carbonyls and RuO₄), all four methods put the way from the gaseous precursor to the film too far uphill, by a mean 1.6 to 1.9 eV a molecule (47% to 57% of the mean size). Their spread doesn't show this error, and how it's shared among the steps is unknown.", "A random 75 early fragments were searched again, about three times as hard and from another seed. In rev-vdW-DF2 that found a state over 0.1 eV lower (3% of a mean formation energy) in 6 of them, by at most 0.8 eV. The larger ones among them had had about 50 to 65 starts on PET-MAD, where later ones have 112."], "first_starts_that_became_something_else_on_PET-MAD": {"Al(CH3)Cl* + CH3*": 2}, "adsorption_energy_eV": {"reaction": "Al(CH3)2Cl(g) → Al(CH3)2Cl*", "rev-vdW-DF2": -1.46, "r²SCAN+rVV10": -1.62, "optB88-vdW": -1.42, "RPBE": -0.6, "range": "1.02 eV, 80% of their mean size (0.20 eV without RPBE)", "signs": "agree"}, "formation_energy_eV": {"reaction": "Al(solid) + 2 CH4(g) + HCl(g) → Al(CH3)2Cl* + 1.5 H2(g)", "rev-vdW-DF2": -1.32, "r²SCAN+rVV10": -1.39, "optB88-vdW": -1.49, "RPBE": -0.35, "range": "1.14 eV, 100% of their mean size (0.17 eV without RPBE)", "signs": "agree"}, "desorption": {"about": "Whole, by detailed balance with an ideal gas, assuming that every collision sticks with no barrier, on 15 sites a nm². It may react sooner. The adsorbate's atoms vibrate harmonically on a rigid slab, with imaginary modes and those under 50 cm⁻¹ raised to that, which understates the entropy of what is loosely bound.", "°C": [200, 300, 400], "rev-vdW-DF2_zero_point_change_on_adsorbing_eV": 0.01, "free_energy_of_adsorption_at_10_Pa_eV": {"rev-vdW-DF2": [-0.09, 0.18, 0.46], "r²SCAN+rVV10": [-0.25, 0.03, 0.3], "optB88-vdW": [-0.05, 0.22, 0.5], "RPBE": [0.77, 1.05, 1.32]}, "log10_rate_constant_per_s": {"rev-vdW-DF2": [2.9, 5.5, 7.3], "r²SCAN+rVV10": [1.3, 4.1, 6.1], "optB88-vdW": [3.4, 5.8, 7.6], "RPBE": [12.1, 13.1, 13.7], "range": [10.8, 9.0, 7.6], "range_without_RPBE": [2.1, 1.7, 1.5]}}, "in_rev-vdW-DF2": {"bonded": "Al to 3 Al and 1 Zr; C to 1 Al; Cl to 1 Al", "bonds_to_the_slab_Å": {"Al1–Al(s)": [2.71, 2.99, 3.02], "Al1–Zr(s)": [2.9], "C2–Al(s)": [2.15], "Cl10–Al(s)": [2.38]}, "own_bonds_Å": {"Al1–C2": 2.29, "Al1–C6": 1.98, "Al1–Cl10": 2.4}, "bader_charge_e": -1.05, "bader_charges_e": {"Al1": 1.38, "C2": -0.88, "C6": -0.7, "Cl10": -0.88}, "work_function_eV": {"clean": 4.21, "with_it": 4.27}, "d_band_centre_of_the_bonded_atoms_when_clean_eV": 1.24, "largest_move_of_a_slab_atom_Å": 0.23, "wavenumbers_cm-1": "54 74 91 111 129 136 152 176 185 192 250 279 374 553 588 623 632 667 1175 1201 1376 1388 1394 1400 2905 2911 2952 2979 2992 3008", "poses_and_their_eV_above_it_on_the_structures_mesh": [["Al to 3 Al and 1 Zr; C to 1 Al; Cl to 1 Al", 0.0], ["Al to 3 Al and 1 Zr; C to 1 Al; Cl to 1 Al", 0.08], ["Al to 1 Al; Cl to 1 Al", 0.38]], "structure_Å": "Al1 0.00 0.00 1.37; C2 -2.18 0.12 2.05; H3 -2.68 -0.85 2.23; H4 -2.94 0.92 2.15; H5 -1.53 0.29 2.93; C6 0.84 1.19 2.72; H7 0.31 2.15 2.80; H8 1.89 1.41 2.46; H9 0.83 0.72 3.71; Cl10 0.28 -2.17 2.37; Zr(s) 0.36 -0.16 -1.50; Al(s) 0.84 -2.58 0.09; Al(s) -2.26 0.35 -0.08; Al(s) -0.21 2.46 -0.37"}, "doubts": ["Some of these results are doubtful; see the notes after them."], "notes_on_the_results": {"doubts": ["In DFT 2 of its 5 starts didn't stay whole, and the lowest of those became Al(CH3)Cl* + CH3*, so this minimum may be a high and short-lived one, whose energy is no guide to how strongly the face binds it."]}, "run_times": ["a search for a fragment's poses with the learned potential PET-MAD (94 atoms): 1,311 s on 16 vCPUs (Intel Xeon).", "relaxations with a learned potential, and not DFT (94 atoms): 40 s on one shared H100.", "rev-vdW-DF2 relaxation of a slab, 6 runs (84 to 94 atoms): 34 to 316 s each on 16 vCPUs (AMD EPYC, Intel Xeon).", "rev-vdW-DF2 single point on a slab, with a search for lower electronic states, 3 runs (84 to 94 atoms): 20 to 343 s each on 16 vCPUs (AMD EPYC).", "r²SCAN+rVV10 single point on a slab, with a search for lower electronic states, 2 runs (84 to 94 atoms): 112 to 134 s each on 16 vCPUs (AMD EPYC).", "optB88-vdW single point on a slab, with a search for lower electronic states, 2 runs (84 to 94 atoms): 53 to 71 s each on 16 vCPUs (AMD EPYC).", "RPBE single point on a slab, with a search for lower electronic states, 2 runs (84 to 94 atoms): 30 to 35 s each on 16 vCPUs (AMD EPYC).", "rev-vdW-DF2 force constants of an adsorbate by finite differences in the DFT code, 2 runs (94 atoms): 405 to 670 s each on 16 vCPUs (AMD EPYC)."]}